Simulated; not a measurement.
{"formula": "RbAsClF3", "space_group": "P-1", "property": "effective masses", "method": {"name": "r²SCAN without spin–orbit coupling or phonons, as the bare bands' conductivity masses, averaged over each edge's carriers at 300 K", "program": "The DFT code and BoltzTraP2 26.3.1"}, "notes": ["A carrier's mass is the harmonic mean over directions.", "The distance to the next band is the least at one k-point, among the states within 0.1 eV of the edge.", "Values are capped at 50 mₑ. A heavier mass is only rough, and the interpolation's noise can make it far too light.", "Coordinates of k are in the reciprocal axes of the conventional cell.", "The remaining notes are on the crystal's structure and ground state.", "The gap of a halide in r²SCAN is typically 25 to 35% too narrow, by our tests."], "caution": "Some of these results are doubtful; see the notes after them.", "values": {"electron_mass_mₑ": 6.5, "electron_masses_by_direction_mₑ": {"at 12° from a": 2.7, "at 16° from the normal to the ac plane": 14, "at 13° from c": "over 50"}, "electron_density_of_states_mass_mₑ": 10, "effective_density_of_conduction_states_at_300_K_per_cm3": 7.9e+20, "conduction_bottom_at": "near k = (0.54, −0.34, 0.21)", "distance_to_the_next_conduction_band_eV": 0.06, "hole_mass_mₑ": 9.3, "hole_masses_by_direction_mₑ": {"at 3° from b": 5.0, "at 15° from [10−1]": 13, "at 28° from [111]": 22}, "hole_density_of_states_mass_mₑ": 11, "effective_density_of_valence_states_at_300_K_per_cm3": 8.8e+20, "valence_top_at": "zone-boundary point k = (0, 0, 0.5)", "distance_to_the_next_valence_band_eV": 0.04}, "structure": {"cell": {"a": 4.626, "b": 7.546, "c": 8.301, "alpha": 112.45, "beta": 99.58, "gamma": 104.65}, "sites": [["Rb", "2i", 0.0164, 0.3322, 0.1867], ["As", "2i", 0.348, 0.1558, 0.7084], ["Cl", "2i", 0.4521, 0.7732, 0.5774], ["F", "2i", 0.2448, 0.7553, 0.1943], ["F", "2i", 0.2985, 0.1278, 0.9089], ["F", "2i", 0.3634, 0.4149, 0.8052]], "relaxed_in": "r²SCAN", "starting_structure": "a calculated one from the Open Quantum Materials Database"}, "ground_state": {"method": "r²SCAN", "program": "dft", "energy_above_hull_meV_per_atom": 0, "magnetic_order": "none"}, "notes_on_the_results": {"notes": ["Electrons, whose edge lies at a point near k = (0.54, −0.34, 0.21): 2.70 mₑ at 12° from a, 13.9 at 16° from the normal to the ac plane and 51 at 13° from c, with a harmonic mean of 6.49. Their density-of-states mass, with all bands and valleys, is 9.98 mₑ. At the edge's own wavevector, the next band lies 0.22 eV higher. Among the states within 0.1 eV of the edge, that vertical distance falls to about 0.06 eV.", "HSE06 puts the conduction bottom at zone-boundary point k = (0, 0.5, −0.5), so the electrons' masses may differ from these."], "on_the_method": {"known_error": "We have no test on bands as narrow as its electrons' and holes', whose masses depend strongly on the functional, and whose real carriers often hop as small polarons."}}, "run_times": {"this_property": ["r²SCAN single point with band energies, 4 runs (12 atoms, 45 k-points): from 5 s (bands at 136 k-points) to 31 s (bands at 320 k-points) on 16 vCPUs, summing to 57 s.", "r²SCAN single point with band energies, 2 runs (12 atoms, 45 k-points): 13 s (bands at 1 k-point) and 17 s (bands at 46 k-points) on 4 vCPUs (Intel Xeon).", "BoltzTraP2, band interpolation and Boltzmann transport (12 atoms, 6 bands, 445 irreducible k-points): 10 s on 4 vCPUs (AMD EPYC).", "Together these used 18 vCPU-minutes."]}}